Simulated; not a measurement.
{"formula": "PbGe2Br6", "space_group": "C2/m", "property": "relaxed structure and formation energy", "method": {"name": "r²SCAN+rVV10", "program": "dft", "known_error": "On layered crystals in our tests, it missed measured formation enthalpies by 0.08 eV per atom and volumes by 1.9% on average. Its competing phases and elements may have used any of our builds. Put on one zero, their energies agreed within 0.13 meV per atom in nine of ten, but about one magnetic run in fifty ended in another state."}, "notes": ["A learned potential took the relaxation's first steps, and DFT finished it. No distortion of lower symmetry was looked for, except any that an order of spins or orbitals brings, so the crystal may be unstable against one.", "The values with spin–orbit coupling rest on a further run, with no atom moved. All the others leave it out. In our tests on four compounds of Pb, formation energies lay 0.12 eV per atom below measured enthalpies on average without the coupling, and 0.03 below with it.", "The hull is built from a list of measured and predicted phases of these elements, in the same method. Most of those were relaxed by a learned potential and then loosely by DFT, which in a few left the potential's cell as it was.", "Without spin–orbit coupling, which lowers free atoms of Tl, Pb, Bi and Po, the cohesive energy is too high.", "A label such as Br1 counts that element's sites, in the structure's order.", "The formation energy is relative to fcc Pb, diamond Ge and solid Br₂.", "Our list of phases has no other structure of this formula, so none was compared.", "Without spin–orbit coupling, the gap in r²SCAN+rVV10 of a halide of Tl or Pb is typically about 10% too narrow.", "With spin–orbit coupling a gap in r²SCAN+rVV10 is usually too narrow, so it needn't be nearer the real one than the gap without."], "structure": {"cell": {"a": 17.258, "b": 4.107, "c": 8.079, "beta": 99.84}, "sites": [["Pb", "2a", 0, 0, 0], ["Ge", "4i", 0.3298, 0, 0.6581], ["Br", "4i", 0.1781, 0, 0.1057], ["Br", "4i", 0.168, 0, 0.5853], ["Br", "4i", 0.4986, 0, 0.7282]], "relaxed_in": "r²SCAN+rVV10", "before_relaxation": {"source": "a calculated one from the Alexandria database", "space_group": "C2/m", "cell": {"a": 18.443, "b": 4.185, "c": 8.627, "beta": 104.31}, "sites": [["Pb", "2a", 0, 0, 0], ["Ge", "4i", 0.3299, 0, 0.6589], ["Br", "4i", 0.1721, 0, 0.1162], ["Br", "4i", 0.1727, 0, 0.57], ["Br", "4i", 0.491, 0, 0.7392]]}}, "values": {"formation_energy_eV_per_atom": -0.693, "energy_above_hull_meV_per_atom": 34, "cohesive_energy_eV_per_atom": 2.93, "band_gap_eV": 2.47, "gap_is_direct": false, "least_direct_gap_eV": 2.52, "density_g_per_cm3": 4.9, "volume_Å3_per_atom": 31.35, "magnetic_order": "none", "formation_energy_with_spin_orbit_eV_per_atom": -0.66, "band_gap_with_spin_orbit_eV": 2.33, "least_direct_gap_with_spin_orbit_eV": 2.36, "dimensions_of_bonding": 2, "is_polar": false, "nearest_neighbours_Å": {"Ge–Br": 2.75, "Pb–Br": 3.0}, "neighbours": {"Pb": "6 Br (4 at 3.00 and 2 at 3.05 Å) [PbBr₆ octahedron, angles 85 to 95°]", "Ge": "6 Br at 2.75 to 2.87 Å [GeBr₆ octahedron, angles 87 to 93°]", "Br1": "2 Ge at 2.82 Å and 1 Pb at 3.05 Å", "Br2": "3 Ge (1 at 2.75 and 2 at 2.85 Å)", "Br3": "1 Ge at 2.87 Å and 2 Pb at 3.00 Å"}, "shortest_distances_of_other_pairs_Å": {"Ge–Ge": 3.99}, "lowest_mixture_of_other_formulas": [{"formula": "GeBr2", "space_group": "P2_1/c", "share_of_atoms": 0.667, "formation_energy_eV_per_atom": -0.563, "structure_is_from": "the Materials Project"}, {"formula": "PbBr2", "space_group": "Pnma", "share_of_atoms": 0.333, "formation_energy_eV_per_atom": -1.055, "structure_is_from": "the Materials Project"}], "energy_above_that_mixture_meV_per_atom": 34}, "notes_on_the_results": {"notes": ["Through its 6 Br, Pb shares edges with 2 Pb and 4 Ge. Through its 6 Br, Ge shares edges with 2 Pb and 4 Ge.", "The strongest bonds, judged by their lengths, form layers, and the shortest contact between those is Br–Br at 3.70 Å.", "No moments survive from a start with parallel spins.", "The band gap is indirect, from a point near k = (0.99, 0.27, −0.48) to the zone-boundary point k = (1, 0, −0.5). The least direct gap lies at the zone-boundary point k = (1, 0, −0.5). Here k is in the reciprocal axes of the conventional cell."]}, "run_times": {"relaxation_and_ground_state": ["The learned potential PET-MAD, first guess at the structure, which DFT may not use (9 atoms): 11 s on 4 vCPUs (Intel Xeon).", "r²SCAN+rVV10 single point, 2 runs (9 atoms): 7 s (25 k-points) and 13 s (36 k-points, spin-polarised) on 4 vCPUs (Intel Xeon).", "r²SCAN+rVV10 relaxation, 2 runs (9 atoms): 4 s (162 k-points, 2 steps) and 13 s (36 k-points, 9 steps) on 16 vCPUs.", "r²SCAN+rVV10 single point with band energies (9 atoms, 36 k-points, bands at 86 k-points): 4 s on 16 vCPUs (AMD EPYC).", "r²SCAN+rVV10 single point with band energies, 3 runs (9 atoms, 36 k-points): from 14 s (bands at 15 k-points) to 29 s (bands at 42 k-points) on 4 vCPUs (Intel Xeon), summing to 65 s.", "r²SCAN+rVV10+SOC single point with band energies, 2 runs (9 atoms, 25 k-points): 6 s (bands at 12 k-points) and 6 s (with a search for the band edges over many further k-points) on 16 vCPUs (AMD EPYC).", "Together these used 15 vCPU-minutes."]}}